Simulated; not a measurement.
{"formula": "ZnTiMo(PO4)3", "space_group": "R3c", "property": "effective masses", "method": {"name": "r²SCAN+U without spin–orbit coupling or phonons, as the bare bands' conductivity masses, averaged over each edge's carriers at 300 K", "program": "The DFT code and BoltzTraP2 26.3.1"}, "notes": ["A carrier's mass is the harmonic mean over directions.", "The distance to the next band is the least at one k-point, among the states within 0.1 eV of the edge.", "The moments are held in their order, which a real crystal may have lost at 300 K. Another order, even of nearly the same energy, can halve or double a heavy mass.", "Values are capped at 50 mₑ. A heavier mass is only rough, and the interpolation's noise can make it far too light.", "These masses can depend strongly on the U, and with the same U two codes differed by a quarter in one of our tests. Real carriers in such a crystal may hop as small polarons, which are left out.", "Coordinates of k are in the reciprocal axes of the conventional cell.", "The remaining notes are on the crystal's structure and ground state.", "The gap in r²SCAN+U may be too narrow, but a U on Mo or W can also open a gap in a crystal that is really a metal.", "r²SCAN+U can choose the wrong magnetic order, or give one to a crystal that really has none."], "caution": "Some of these results are doubtful; see the notes after them.", "values": {"electron_mass_mₑ": "over 50", "electron_masses_by_direction_mₑ": {"in the ab plane": "over 50", "along c": "over 50"}, "electron_density_of_states_mass_mₑ": 25, "effective_density_of_conduction_states_at_300_K_per_cm3": 3.2e+21, "conduction_bottom_at": "zone-boundary point k = (0, 0.5, 1)", "distance_to_the_next_conduction_band_of_its_spin_eV": 0.03, "hole_mass_mₑ": "over 50", "hole_masses_by_direction_mₑ": {"in the ab plane": "over 50", "along c": 43}, "hole_density_of_states_mass_mₑ": 30, "effective_density_of_valence_states_at_300_K_per_cm3": 4.1e+21, "valence_top_at": "near k = (0.19, 0.17, 1.19)", "distance_to_the_next_valence_band_of_its_spin_eV": 0.0}, "structure": {"cell": {"a": 8.67, "c": 20.753}, "sites": [["Zn", "6a", 0, 0, -0.0011], ["Ti", "6a", 0, 0, 0.1447], ["Mo", "6a", 0, 0, 0.3578], ["P", "18b", 0.0085, 0.3012, 0.2495], ["O", "18b", 0.002, 0.1902, 0.1896], ["O", "18b", 0.0097, 0.1871, 0.9245], ["O", "18b", 0.0232, 0.2153, 0.3097], ["O", "18b", 0.1748, 0.4885, 0.2401]], "relaxed_in": "r²SCAN+U (U = 1.4 eV on Ti and 2.7 eV on Mo)", "starting_structure": "a calculated one from the Alexandria database"}, "ground_state": {"method": "r²SCAN+U", "program": "dft", "energy_above_hull_meV_per_atom": 40, "magnetic_order": "antiferromagnetic", "kind_of_order_is_decided_in_this_method": false}, "notes_on_the_results": {"notes": ["Electrons, whose edge lies at the zone-boundary point k = (0, 0.5, 1): 140 mₑ in the ab plane and 77 along c, with a harmonic mean of 110. Their density-of-states mass, with all bands and valleys, is 25.3 mₑ. At the edge's own wavevector, the next band of its spin lies 0.08 eV higher. Among the states within 0.1 eV of the edge, that vertical distance falls to about 0.03 eV.", "The valence band comes within 0.02 eV of its top at the zone-boundary point k = (0, 0.5, 1) too.", "Holes, whose edge lies at a point near k = (0.19, 0.17, 1.19): 100 mₑ in the ab plane and 43.1 along c, with a harmonic mean of 71. Their band comes within 0.02 eV of that edge at the zone-boundary point k = (0, 0.5, 1), where the gap counts as direct. Their density-of-states mass, with all bands and valleys, is 29.8 mₑ. At the edge's own wavevector, the next band of its spin lies 0.02 eV lower. Among the states within 0.1 eV of the edge, that vertical distance falls to zero.", "The remaining notes are on the crystal's structure and ground state.", "The magnetic order is undecided, since the lowest states are too close to rank with confidence.", "The gap depends on the order: in r²SCAN+U and on the same k-points, another state, with a net moment of 3.0 μB per formula unit, has a gap that is 0.17 eV narrower."], "on_the_method": {"known_error": "We have no test on magnets or on bands as narrow as its electrons' and holes', whose masses depend strongly on the functional and the U, and whose real carriers often hop as small polarons."}}, "run_times": {"this_property": ["r²SCAN+U single point with band energies, 5 runs (36 atoms, 108 k-points, spin-polarised): from 40 s (bands at 1 k-point) to 6.0 min (bands at 320 k-points) on 16 vCPUs (AMD EPYC), summing to 15 min.", "BoltzTraP2, band interpolation and Boltzmann transport (36 atoms, 16 bands, 78 irreducible k-points): 4 s on 4 vCPUs (AMD EPYC).", "Together these used 4.0 vCPU-hours."]}}